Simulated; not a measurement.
{"guest": "Rh", "face": "CoSi(100)", "about": "Rh in place of Si, from the face inwards. That bears on whether it gathers at the face of a growing film of CoSi, or is buried in it. The face was cut from the crystal with a = 4.42 Å, with Co and Si outermost. In r²SCAN+rVV10 a thinner clean slab has a lower magnetic state, which isn't used.", "method": "Plane-wave PAW DFT in VASP 6.6.1, with its usual datasets at 450 eV. rev-vdW-DF2 made the structures, from the proposals of the learned potential PET-MAD. RPBE, BEEF-vdW and r²SCAN+rVV10 are single points on those, with all lengths scaled to each one's own lattice. The face is an ideal one, in a small cell with no other defect, and energies are electronic unless they say otherwise. The slab is Co40Si40, 9.7 Å thick with its lowest 24 atoms held, in a cell of 0.78 nm² by 23.3 Å. Its k-mesh is 3×3 for structures and 4×4 shifted for energies, which are extrapolated from a Gaussian smearing of 0.2 eV, and have a dipole correction. The slab's runs have no spin, and each state was tested for a magnet from one start in rev-vdW-DF2. Against rev-vdW-DF2's, lengths are +0.9% in RPBE, +0.3% in BEEF-vdW, -0.9% in r²SCAN+rVV10. The guest is counted from solid Rh, and the atom that it replaces from solid Si, which needn't be in equilibrium with this compound.", "search": "One Si atom was replaced in each of 4 of its planes. At each site, PET-MAD relaxed 32 starts up to 1.5 Å off the site, and DFT the lowest one or two that stayed within 2.4 Å of it and left the other atoms on theirs. Any structure in which whole planes of the film had slid was set aside, even if lower, since these values are for the unfaulted film. The guest may be lower between the atoms, on top of the face, or where a neighbour has filled the site, none of which is sought here, and nor is any barrier.", "known_errors": ["Our check against measurements, mostly quoted ones, had only lone atoms in pure metals, with no halogen and only two on a lattice site. It added the interstitials' zero-point energies. For the deepest H's energy against the enthalpy of solution in the bulk, in 14 cases (H), rev-vdW-DF2 was off by a mean 0.11 eV (24% of their mean size), and by 21% in the changes between them, which met our mark. The first figure is 42% in RPBE, 52% in BEEF-vdW and 23% in r²SCAN+rVV10. For the face's state against the deepest, beside the enthalpy of segregation, in 15 cases (C, S, Si and H), rev-vdW-DF2 was off by a mean 0.29 eV (23% of their mean size), and by 56% in the changes between them, which missed our mark. The first figure is 25% in RPBE, 25% in BEEF-vdW and 30% in r²SCAN+rVV10. Those on a lattice site were off by 0.70 eV (50%) and 0.75 eV (79%), against measurements that we had marked beforehand as weak.", "In random samples, the differences between a case's states and tops moved by a mean 0.01 eV (1% of their mean size) and at most 0.10 eV, in 174 cases, with two more k-points each way in rev-vdW-DF2. Lone atoms' formation energies then moved by a mean 0.01 eV (1% of their mean size) and at most 0.14 eV, in 171 cases. The Bader charges' grid wasn't tested.", "Our DFT code, a second code with its own datasets, differed on the energies between states and tops by a mean 0.02 eV (1% of their mean size) and at most 0.14 eV, in 122 cases, and in r²SCAN+rVV10 by a mean 0.02 eV (1% of their mean size) and at most 0.15 eV, in 122 cases. It didn't repeat the formation energies.", "On lattice sites, a larger slab moved those differences in rev-vdW-DF2 by a mean 0.11 eV (13% of their mean size) and at most 0.53 eV, in 18 cases, and the formation energies by a mean 0.09 eV (5% of their mean size) and at most 0.59 eV, in 20 cases.", "Between the atoms, a larger slab moved those differences in rev-vdW-DF2 by a mean 0.08 eV (4% of their mean size) and at most 0.37 eV, in 9 cases, and the formation energies by a mean 0.05 eV (4% of their mean size) and at most 0.20 eV, in 9 cases.", "With three times the starts, on the same potential, 1 of 119 states and 1 of 15 tops were new or over 0.05 eV lower."], "sites": [{"site_under_the_outermost_atoms_Å": 0.0, "the_guest_lies": "in the site", "formation_energy_eV": {"rev-vdW-DF2": 1.73, "RPBE": 1.55, "BEEF-vdW": 1.55, "r²SCAN+rVV10": 1.89, "range": "0.34 eV, 20% of their mean size", "signs": "agree"}, "energy_over_that_at_4.4_Å_eV": {"rev-vdW-DF2": -0.43, "RPBE": -0.55, "BEEF-vdW": -0.65, "r²SCAN+rVV10": -0.55, "range": "0.22 eV, 40% of their mean size", "signs": "agree"}, "in_rev-vdW-DF2": {"move_off_the_site_Å": 0.27, "height_over_the_clean_face's_outermost_atoms_Å": 0.19, "nearest_neighbours_Å": {"Co": [2.44, 2.44, 2.48, 2.54, 2.57], "Si": [2.57, 2.66, 2.77]}, "bader_charge_e": -0.31, "largest_move_of_a_film_atom_Å": 0.13, "it_and_its_neighbours_Å": "Rh 0.00 0.00 0.19; Co 2.18 -0.03 -0.92; Co -1.02 2.21 -0.06; Co -1.05 -2.23 -0.12; Co -0.12 -0.96 -2.16; Si 1.22 2.12 -0.59; Co -2.36 -0.06 -0.85; Si 1.20 -2.24 -0.60; Si -0.92 1.26 -2.10"}}, {"site_under_the_outermost_atoms_Å": 0.6, "the_guest_lies": "in the site", "formation_energy_eV": {"rev-vdW-DF2": 1.66, "RPBE": 1.56, "BEEF-vdW": 1.59, "r²SCAN+rVV10": 1.86, "range": "0.30 eV, 18% of their mean size", "signs": "agree"}, "energy_over_that_at_4.4_Å_eV": {"rev-vdW-DF2": -0.5, "RPBE": -0.54, "BEEF-vdW": -0.61, "r²SCAN+rVV10": -0.58, "range": "0.11 eV, 20% of their mean size", "signs": "agree"}, "in_rev-vdW-DF2": {"move_off_the_site_Å": 0.05, "height_over_the_clean_face's_outermost_atoms_Å": -0.64, "nearest_neighbours_Å": {"Co": [2.36, 2.38, 2.45, 2.49, 2.53, 2.6], "Si": [2.59, 2.67, 2.73, 2.8, 2.81]}, "bader_charge_e": -0.35, "largest_move_of_a_film_atom_Å": 0.16, "it_and_its_neighbours_Å": "Rh 0.00 0.00 -0.64; Co -2.29 0.08 -0.04; Co 2.30 0.07 -0.02; Co 0.94 -2.25 -0.80; Co 0.95 2.30 -0.85; Co -1.36 1.42 -2.23; Si -1.34 -2.11 0.02; Co 0.00 -0.87 -3.08; Si -1.32 2.24 -0.04; Si -2.12 -0.79 -2.15; Si 2.22 -0.81 -2.14; Si 0.85 1.37 -2.93"}}, {"site_under_the_outermost_atoms_Å": 3.0, "the_guest_lies": "in the site", "formation_energy_eV": {"rev-vdW-DF2": 2.09, "RPBE": 2.03, "BEEF-vdW": 2.12, "r²SCAN+rVV10": 2.36, "range": "0.33 eV, 15% of their mean size", "signs": "agree"}, "energy_over_that_at_4.4_Å_eV": {"rev-vdW-DF2": -0.07, "RPBE": -0.07, "BEEF-vdW": -0.08, "r²SCAN+rVV10": -0.07, "range": "0.01 eV, of values near zero", "signs": "agree"}, "in_rev-vdW-DF2": {"move_off_the_site_Å": 0.03, "height_over_the_clean_face's_outermost_atoms_Å": -2.96, "nearest_neighbours_Å": {"Co": [2.48, 2.51, 2.53, 2.54, 2.54, 2.54, 2.57], "Si": [2.55, 2.63, 2.64, 2.65, 2.65, 2.66]}, "bader_charge_e": -0.48, "largest_move_of_a_film_atom_Å": 0.31, "it_and_its_neighbours_Å": "Rh 0.00 0.00 -2.96; Co -2.32 0.11 -2.07; Co -0.97 2.32 -2.91; Co 1.45 -1.42 -4.47; Co -0.98 -2.34 -3.03; Co -0.16 1.02 -0.64; Co 2.38 0.02 -2.09; Si 1.31 -2.06 -2.23; Co 0.06 0.94 -5.35; Si -0.77 -1.32 -5.10; Si 1.28 2.16 -2.16; Si 2.12 0.79 -4.33; Si -2.12 0.84 -4.31; Si -0.87 -1.25 -0.77"}}, {"site_under_the_outermost_atoms_Å": 4.4, "the_guest_lies": "in the site", "formation_energy_eV": {"rev-vdW-DF2": 2.16, "RPBE": 2.1, "BEEF-vdW": 2.19, "r²SCAN+rVV10": 2.44, "range": "0.34 eV, 15% of their mean size", "signs": "agree"}, "in_rev-vdW-DF2": {"move_off_the_site_Å": 0.11, "height_over_the_clean_face's_outermost_atoms_Å": -4.34, "nearest_neighbours_Å": {"Co": [2.52, 2.52, 2.52, 2.52, 2.53, 2.54, 2.54], "Si": [2.57, 2.61, 2.63, 2.63, 2.66, 2.66]}, "bader_charge_e": -0.49, "largest_move_of_a_film_atom_Å": 0.31, "it_and_its_neighbours_Å": "Rh 0.00 0.00 -4.34; Co -2.33 -0.04 -5.28; Co -0.95 -2.33 -4.38; Co 1.44 1.45 -2.86; Co -0.02 -0.98 -6.66; Co -0.97 2.34 -4.31; Co 2.35 0.01 -5.30; Co 0.07 -0.95 -1.98; Si 1.31 2.07 -5.12; Si -0.78 1.32 -2.23; Si 2.11 -0.79 -2.99; Si -2.13 -0.84 -3.03; Si 1.30 -2.17 -5.16; Si -0.85 1.27 -6.51"}}], "doubts": ["Some of these results are doubtful; see the notes after them."], "notes_on_the_results": {"doubts": ["The clean slab may be a magnet, as its test with spin gave no usable energy."]}, "run_times": ["rev-vdW-DF2 single points on a crystal at several volumes in VASP, 3 runs (1 to 8 atoms): 361 to 525 s each on 16 vCPUs (AMD EPYC).", "RPBE single points on a crystal at several volumes in VASP, 3 runs (1 to 8 atoms): 23 to 93 s each on 16 vCPUs (AMD EPYC, Intel Xeon).", "BEEF-vdW single points on a crystal at several volumes in VASP, 3 runs (1 to 8 atoms): 242 to 598 s each on 16 vCPUs (AMD EPYC, Intel Xeon).", "r²SCAN+rVV10 single points on a crystal at several volumes in VASP, 3 runs (1 to 8 atoms): 82 to 367 s each on 16 vCPUs (AMD EPYC).", "a search with the learned potential PET-MAD, 5 runs (80 atoms): 52 to 114 s each on 16 vCPUs (AMD EPYC, Intel Xeon).", "rev-vdW-DF2 relaxation of a slab in VASP, with the learned potential PET-MAD choosing the steps, 6 runs (80 atoms): 674 to 1,359 s each on 16 vCPUs (AMD EPYC, Intel Xeon).", "rev-vdW-DF2 single point on a slab in VASP, with Bader's charges by critic2, 5 runs (80 atoms): 641 to 890 s each on 16 vCPUs (AMD EPYC, Intel Xeon).", "RPBE, BEEF-vdW and r²SCAN+rVV10 single points on a slab in VASP, 5 runs (80 atoms): 2,099 to 6,816 s each on 16 vCPUs (AMD EPYC, Intel Xeon).", "rev-vdW-DF2 test for spin in VASP, 5 runs (80 atoms): 2,802 to 22,081 s each on 16 vCPUs (AMD EPYC, Intel Xeon)."]}